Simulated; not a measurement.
{"formula": "FeRh4Ge2", "space_group": "R-3m", "property": "relaxed structure and formation energy", "method": {"name": "r²SCAN", "program": "dft", "known_error": "On magnetic metals in our tests, it missed measured formation enthalpies by 0.08 eV per atom and volumes by 2% on average. Its competing phases and elements may have used one too. Put on one zero, their energies agreed within 0.13 meV per atom in nine of ten, but about one magnetic run in fifty ended in another state."}, "notes": ["A learned potential took the relaxation's first steps, and DFT finished it. No distortion of lower symmetry was looked for, except any that an order of spins or orbitals brings, so the crystal may be unstable against one.", "The hull is built from a list of measured and predicted phases of these elements, in the same method. Most of those were relaxed by a learned potential and then loosely by DFT, which in a few left the potential's cell as it was.", "In our tests the cohesive energies of 22 transition metals missed by 0.4 eV per atom on average, and a compound carries its elements' errors in proportion.", "The states at the Fermi level are averaged over about 0.1 eV.", "A label such as Rh1 counts that element's sites, in the structure's order.", "The formation energy is relative to ferromagnetic bcc Fe, fcc Rh and diamond Ge.", "Our list of phases has no other structure of this formula, so none was compared.", "r²SCAN puts the magnetic metals Cr, Fe and Co too low in energy beside many of their compounds, so one that has been made can seem unstable, most of all where that element is among its competing phases. In our tests, the formation energies of CoSb, Co₂P, Zr₂Co, HfCo₂, FeGe, FeSi and Cr₃Si lay about 0.1 to 0.2 eV per atom above measured ones, but those of Pt's alloys with Cr or Fe (CrPt₃, FePt, FePt₃ and Fe₃Pt) lay about as far below.", "r²SCAN can give a metal moments that are too large, or that the real one lacks, and can choose the wrong order."], "structure": {"cell": {"a": 4.143, "c": 20.378}, "sites": [["Fe", "3a", 0, 0, 0], ["Rh", "6c", 0, 0, 0.1241], ["Rh", "6c", 0, 0, 0.3739], ["Ge", "6c", 0, 0, 0.2451]], "relaxed_in": "r²SCAN", "before_relaxation": {"source": "a calculated one from the Alexandria database", "space_group": "R-3m", "cell": {"a": 4.178, "c": 20.595}, "sites": [["Fe", "3a", 0, 0, 0], ["Rh", "6c", 0, 0, 0.1242], ["Rh", "6c", 0, 0, 0.3739], ["Ge", "6c", 0, 0, 0.2452]]}}, "values": {"formation_energy_eV_per_atom": -0.46, "energy_above_hull_meV_per_atom": 0, "cohesive_energy_eV_per_atom": 5.34, "band_gap_eV": 0.0, "states_at_fermi_level_per_eV_per_atom": 0.29, "unenhanced_sommerfeld_coefficient_mJ_per_K2_per_mol_of_atoms": 0.69, "density_g_per_cm3": 10.08, "volume_Å3_per_atom": 14.42, "magnetic_order": "ferromagnetic", "kind_of_order_is_decided_in_this_method": true, "net_moment_μB_per_formula_unit": 4.36, "dimensions_of_bonding": 3, "is_polar": false, "nearest_neighbours_Å": {"Rh–Ge": 2.47, "Fe–Rh": 2.53}, "neighbours": {"Fe": "8 Rh at 2.53 Å and 6 Ge at 2.99 Å", "Rh1": "4 Ge (1 at 2.47 and 3 at 2.50 Å), 1 Fe at 2.53 Å and 6 Rh (3 at 2.94 and 3 at 2.96 Å)", "Rh2": "3 Fe at 2.53 Å, 4 Ge (3 at 2.58 and 1 at 2.62 Å) and 6 Rh (3 at 2.91 and 3 at 2.94 Å)", "Ge": "8 Rh at 2.47 to 2.62 Å and 3 Fe at 2.99 Å"}, "shortest_distances_of_other_pairs_Å": {"Ge–Ge": 3.99}, "lowest_mixture_of_other_formulas": [{"formula": "Rh3Ge2", "space_group": "P-3m1", "share_of_atoms": 0.714, "formation_energy_eV_per_atom": -0.516, "structure_is_by_analogy": true}, {"formula": "FeRh", "space_group": "Pm-3m", "share_of_atoms": 0.286, "formation_energy_eV_per_atom": -0.235, "structure_is_from": "the Materials Project"}], "energy_above_that_mixture_meV_per_atom": -24}, "notes_on_the_results": {"notes": ["The relaxed crystal is itself among the listed phases, one from Alexandria.", "Its electrons could fill whole bands, but these overlap the next by at least 1.89 eV."]}, "run_times": {"relaxation_and_ground_state": ["The learned potential PET-OMat, first guess at the structure, which DFT may not use (7 atoms): 8 s on 4 vCPUs (AMD EPYC).", "r²SCAN single point, 11 runs: from 4 s (7 atoms, 108 k-points, spin-polarised) to 46 s (14 atoms, 256 k-points, spin-polarised, light settings) on 4 vCPUs, summing to 4.0 min.", "r²SCAN single point, 2 runs (28 atoms, spin-polarised, light settings): 20 s (196 k-points) and 30 s (128 k-points) on 16 vCPUs (AMD EPYC).", "r²SCAN single point (28 atoms, 400 k-points, spin-polarised): 4 s on one H100 GPU.", "r²SCAN relaxation, 2 runs (spin-polarised): 14 s (7 atoms, 392 k-points, 6 steps) and 52 s (28 atoms, 100 k-points, 4 steps) on 4 vCPUs (Intel Xeon 6975P-C).", "r²SCAN relaxation (14 atoms, 432 k-points, spin-polarised, 5 steps): 11 s on 16 vCPUs (AMD EPYC).", "r²SCAN single point (7 atoms, 500 k-points, spin-polarised, light settings): 29 s on 4 vCPUs (Intel Xeon 6975P-C).", "r²SCAN single point with band energies (7 atoms, 1,600 k-points, bands at 213 k-points, spin-polarised): 80 s on 4 vCPUs (Intel Xeon Platinum 8259CL).", "Together these used 44 vCPU-minutes and 4 s of an H100."]}}